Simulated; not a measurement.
{"material": "amorphous SiO₂/largely crystalline HfO₂ with an oxide layer of 75% Ti and 25% Ce", "family": "dipole layers between amorphous silica and largely crystalline hafnia", "design": {"dopant": "Ti", "codopant": "Ce", "share": 25}, "added_cations_1e14_per_cm2": {"Ce": 1.81, "Ti": 5.44}, "method": "Learned potentials made this structure. NEP89 quenched the two films, and PET-MAD relaxed them, and then, with every mass set to 25 u, melted the middle of the stack at 5000 K, held it at 3200 K for 4.5 ps, cooled it to 1400 K in 9 ps and then to 100 K, and relaxed it. r²SCAN at 500 eV (PAW, Γ point, dipole correction) then relaxed it for up to 12 steps, towards 0.12 eV/Å. Atoms tagged 0 stayed where the potentials put them, and those tagged 2 moved as one body. The undoped stacks' and crystalline oxides' values were calculated beforehand in the DFT code, with the same PAW files. A threshold shift is the vacuum step of a blank, which is the same stack with a layer of HfO₂, less this stack's.", "check_against_measurements": "This method missed its check: for six elements, differences between mean shifts were 0.32 V off, where 0.25 was allowed and predicting no change gives 0.44. That supports a large change's direction, and not its size. The other quantities are unchecked. No measured shift was compared for Ce. Measured with Ti alone, in other stacks: about +0.25 V for 1 nm of its oxide (Maeng et al., Applied Physics Letters 96, 082905, 2010).", "limits": "There is no silicon channel, gate metal or fixed charge, and the layer was put at the interface by hand. The potentials have no explicit long-range electrostatics. PET-MAD's energies favour large dipoles more than r²SCAN's do, so it probably exaggerates differences between layers. The slab's free faces can set its gap. The melt's height is fixed by an assumed volume for each oxide, which the added thickness mostly repeats.", "note": "This is one small glass. Its step scatters from glass to glass by 0.6 to 1.2 V, depending on the layer, so only the mean of many is a prediction. A state's shares are as the DFT code divides it among the atoms, and another division would give other shares.", "zero_of_the_shifts": "The blank only adds HfO₂ to HfO₂, which should shift nothing, yet its vacuum step lies 0.26 ± 0.05 V from that of the stack with no layer, for an unknown cause. So the zero of these shifts is unsure by about that much, and those from the blank were mostly more negative than the measured ones.", "threshold_shift_of_all_cells_V": {"mean": -0.278, "standard_error": 0.061, "cells": 122, "mean_from_the_stack_with_no_layer": -0.015}, "r2SCAN": {"vacuum_step_hafnia_less_silica_eV": -0.673, "slab_gap_eV": 1.254, "highest_filled_state_shares": {"O": 0.95, "Si": 0.0, "Hf": 0.05, "Ce": 0.0, "Ti": 0.0}, "lowest_empty_state_shares": {"O": 0.04, "Si": 0.0, "Hf": 0.0, "Ce": 0.96, "Ti": 0.0}, "threshold_shift_V": -0.967, "largest_force_left_eV_per_angstrom": 0.087, "dopants": {"Ce": {"effective_coordination_number": 5.64, "oxygen_bond_angstrom": 2.267, "share_of_its_oxygens_on_Si": 0.46, "share_of_its_oxygens_on_Hf": 0.54}, "Ti": {"effective_coordination_number": 4.06, "oxygen_bond_angstrom": 1.835, "share_of_its_oxygens_on_Si": 0.41, "share_of_its_oxygens_on_Hf": 0.5}}, "Si_O_Si_bridges": 39, "oxygens_on_one_Si": 18, "O_O_bonds": 0}, "HSE06_on_that_structure": {"vacuum_step_hafnia_less_silica_eV": -0.704, "slab_gap_eV": 2.689}, "structure_from_the_learned_potentials": {"cell_angstrom": [10.5, 10.5, 29.0], "elements": "O O Si O Si O Si O O O O Si O Si O O Si O O O O O O Si O O O O Si O O O Si Si Si O O Si O O Si O Si O O Si Si O O Si O Si Si O Si Si O O O O O O O O O O O Si O O Si Si O O Hf Hf O O O Hf Hf O O O O Hf Hf O Hf O Hf Hf O O O O O O O Hf Hf O O O O O O O O O Hf Hf O O O Hf Hf O O Hf O Hf O O O O Hf O Hf Hf O Hf Hf O O O O O Hf O Hf O O O Ce O O O O O O O Ti O O O Ti O O Ti Ti Ti O O Ce Ti O O", "tags": "000011001110110101010000001100001000010110110011101011110100011001001010111221221112122122212111212211112111122112121222212221112221122212121221111111111111111111111111", "positions_angstrom": [[2.664, 7.051, 7.492], [5.564, 3.476, 7.963], [6.219, 0.589, 6.993], [2.446, 10.055, 8.903], [4.527, 2.302, 11.391], [10.413, 7.821, 12.247], [6.163, 3.412, 6.463], [1.375, 8.033, 5.459], [6.368, 5.018, 17.547], [6.876, 6.66, 10.097], [0.858, 5.63, 11.243], [8.824, 4.387, 7.281], [0.329, 0.921, 11.882], [6.864, 4.404, 16.152], [7.292, 1.156, 8.105], [2.65, 8.152, 13.176], [5.41, 6.345, 5.969], [4.251, 6.9, 9.934], [6.736, 7.254, 5.66], [10.306, 9.951, 9.946], [0.376, 8.959, 7.711], [8.032, 5.595, 7.961], [9.531, 3.603, 8.521], [0.558, 3.048, 8.543], [3.46, 4.846, 8.542], [6.916, 9.828, 6.259], [2.235, 7.619, 15.684], [1.151, 3.056, 12.68], [0.179, 8.973, 6.112], [4.008, 6.889, 5.275], [3.392, 2.081, 8.563], [5.607, 4.732, 5.645], [1.457, 2.043, 11.438], [7.649, 8.38, 6.451], [3.836, 6.4, 8.419], [9.908, 4.815, 6.14], [5.872, 1.86, 5.996], [9.534, 0.236, 11.129], [5.21, 6.528, 7.568], [1.333, 7.898, 9.965], [8.088, 1.748, 15.721], [7.77, 8.082, 8.061], [5.519, 6.668, 10.959], [9.424, 6.897, 9.871], [9.162, 8.438, 5.813], [3.307, 0.58, 7.941], [8.049, 6.817, 9.022], [5.266, 8.65, 15.752], [8.556, 9.915, 12.156], [0.934, 4.253, 6.035], [4.321, 3.578, 10.43], [4.21, 3.451, 8.827], [7.063, 0.941, 9.745], [4.445, 6.82, 17.466], [1.03, 9.254, 9.136], [4.969, 8.376, 17.302], [0.987, 2.714, 5.413], [5.796, 1.614, 10.57], [1.383, 4.032, 7.564], [1.86, 5.415, 5.402], [4.829, 0.07, 7.689], [1.076, 2.795, 10.049], [8.505, 1.313, 10.421], [2.594, 0.757, 6.486], [7.766, 3.491, 6.481], [5.589, 10.201, 13.099], [0.278, 0.039, 5.606], [2.464, 6.873, 5.872], [5.674, 7.947, 12.016], [0.528, 1.597, 7.795], [0.224, 7.081, 10.843], [1.073, 1.298, 6.265], [0.417, 5.698, 14.184], [7.846, 3.124, 16.617], [4.162, 2.061, 19.174], [2.586, 8.801, 23.304], [1.115, 8.804, 21.911], [1.028, 8.773, 18.042], [9.086, 8.812, 21.703], [2.588, 1.799, 23.304], [7.277, 8.539, 19.779], [4.867, 6.556, 14.251], [3.064, 4.989, 13.132], [1.44, 0.052, 23.725], [7.835, 5.399, 15.263], [2.587, 5.297, 23.301], [0.003, 3.55, 22.188], [2.858, 3.749, 18.791], [7.84, 5.302, 23.288], [3.885, 7.05, 23.674], [5.25, 7.051, 22.198], [7.342, 1.868, 19.895], [3.883, 0.05, 23.679], [3.516, 0.268, 19.771], [0.287, 6.82, 20.078], [3.049, 4.71, 16.045], [9.086, 1.801, 21.706], [0.511, 3.192, 16.826], [1.118, 5.3, 21.905], [5.247, 0.051, 22.201], [9.995, 7.194, 18.311], [8.958, 8.956, 18.529], [0.609, 10.381, 20.038], [5.459, 3.534, 20.123], [3.832, 8.805, 21.718], [9.142, 1.659, 18.884], [5.812, 7.039, 20.174], [0.396, 3.896, 19.968], [9.479, 5.34, 17.43], [6.362, 8.802, 21.905], [5.251, 3.55, 22.198], [6.651, 5.318, 19.47], [8.174, 6.696, 19.254], [6.364, 1.799, 21.912], [8.991, 2.254, 14.444], [0.005, 7.051, 22.187], [1.982, 5.457, 19.869], [9.137, 7.054, 23.656], [6.694, 0.049, 23.723], [7.839, 8.802, 23.29], [9.09, 5.303, 21.703], [2.191, 9.608, 16.384], [1.44, 3.551, 23.725], [9.135, 0.054, 23.666], [3.836, 1.798, 21.717], [7.27, 10.461, 20.35], [10.159, 0.022, 18.262], [5.685, 3.93, 15.119], [7.841, 1.8, 23.294], [0.002, 0.054, 22.191], [3.884, 3.547, 23.674], [4.463, 8.544, 13.916], [9.729, 3.56, 18.464], [6.364, 5.302, 21.904], [6.695, 3.555, 23.719], [1.442, 7.048, 23.719], [3.791, 1.982, 17.149], [9.134, 3.553, 23.659], [0.895, 7.929, 13.988], [3.836, 5.297, 21.718], [2.364, 9.158, 19.764], [1.118, 1.802, 21.909], [6.696, 7.053, 23.718], [0.741, 9.738, 14.8], [4.654, 1.574, 14.926], [6.727, 9.884, 10.156], [5.958, 1.531, 18.606], [9.157, 0.741, 16.419], [8.047, 3.848, 19.577], [2.371, 2.361, 15.102], [6.646, 1.136, 15.384], [3.469, 10.234, 14.907], [2.861, 6.312, 16.799], [5.529, 5.39, 11.939], [9.904, 7.407, 15.929], [3.592, 9.178, 17.777], [2.4, 3.232, 16.886], [6.186, 8.821, 18.207], [4.839, 2.712, 12.913], [4.852, 4.951, 13.592], [9.582, 5.725, 15.628], [6.741, 9.509, 11.924], [2.848, 7.21, 19.9], [3.019, 1.546, 11.422], [0.418, 1.519, 14.934], [1.365, 4.858, 12.808], [1.454, 5.965, 17.928], [1.22, 0.689, 17.07]]}, "structure_after_r2SCAN": {"cell_angstrom": [10.5, 10.5, 29.0], "elements": "O O Si O Si O Si O O O O Si O Si O O Si O O O O O O Si O O O O Si O O O Si Si Si O O Si O O Si O Si O O Si Si O O Si O Si Si O Si Si O O O O O O O O O O O Si O O Si Si O O Hf Hf O O O Hf Hf O O O O Hf Hf O Hf O Hf Hf O O O O O O O Hf Hf O O O O O O O O O Hf Hf O O O Hf Hf O O Hf O Hf O O O O Hf O Hf Hf O Hf Hf O O O O O Hf O Hf O O O Ce O O O O O O O Ti O O O Ti O O Ti Ti Ti O O Ce Ti O O", "tags": "000011001110110101010000001100001000010110110011101011110100011001001010111221221112122122212111212211112111122112121222212221112221122212121221111111111111111111111111", "positions_angstrom": [[2.664, 7.051, 7.492], [5.564, 3.476, 7.963], [6.219, 0.589, 6.993], [2.446, 10.055, 8.903], [4.648, 2.315, 11.345], [10.481, 7.802, 12.165], [6.163, 3.412, 6.463], [1.375, 8.033, 5.459], [6.842, 5.244, 17.249], [6.917, 6.657, 10.093], [0.894, 5.599, 11.058], [8.824, 4.387, 7.281], [0.483, 0.963, 11.836], [7.3, 4.595, 15.862], [7.292, 1.156, 8.105], [2.79, 8.346, 12.759], [5.41, 6.345, 5.969], [4.283, 6.868, 9.941], [6.736, 7.254, 5.66], [10.359, 9.98, 9.934], [0.376, 8.959, 7.711], [8.032, 5.595, 7.961], [9.531, 3.603, 8.521], [0.558, 3.048, 8.543], [3.46, 4.846, 8.542], [6.916, 9.828, 6.259], [2.719, 7.875, 15.269], [1.388, 3.102, 12.595], [0.179, 8.973, 6.112], [4.008, 6.889, 5.275], [3.392, 2.081, 8.563], [5.607, 4.732, 5.645], [1.611, 2.061, 11.365], [7.649, 8.38, 6.451], [3.836, 6.4, 8.419], [9.908, 4.815, 6.14], [5.872, 1.86, 5.996], [9.649, 0.31, 11.113], [5.21, 6.528, 7.568], [1.381, 7.891, 9.906], [8.585, 1.972, 15.412], [7.77, 8.082, 8.061], [5.564, 6.669, 10.951], [9.454, 6.925, 9.813], [9.162, 8.438, 5.813], [3.307, 0.58, 7.941], [8.069, 6.82, 9.005], [5.622, 8.984, 15.378], [8.734, 9.972, 12.161], [0.934, 4.253, 6.035], [4.392, 3.606, 10.417], [4.21, 3.451, 8.827], [7.169, 0.968, 9.738], [4.968, 7.099, 17.097], [1.05, 9.254, 9.12], [5.44, 8.673, 16.941], [0.987, 2.714, 5.413], [5.885, 1.638, 10.492], [1.383, 4.032, 7.564], [1.86, 5.415, 5.402], [4.829, 0.07, 7.689], [1.151, 2.814, 10.014], [8.612, 1.375, 10.402], [2.594, 0.757, 6.486], [7.766, 3.491, 6.481], [5.801, 10.314, 12.902], [0.278, 0.039, 5.606], [2.464, 6.873, 5.872], [5.728, 7.987, 11.953], [0.528, 1.597, 7.795], [0.267, 7.067, 10.756], [1.073, 1.298, 6.265], [0.808, 5.85, 14.026], [8.327, 3.355, 16.286], [4.758, 2.363, 18.849], [3.251, 9.143, 22.927], [1.781, 9.146, 21.534], [1.504, 9.025, 17.727], [9.752, 9.154, 21.326], [3.253, 2.141, 22.926], [7.786, 8.879, 19.365], [4.85, 6.686, 14.266], [3.251, 5.104, 12.803], [2.106, 0.394, 23.348], [8.215, 5.641, 14.975], [3.252, 5.639, 22.924], [0.669, 3.892, 21.811], [3.479, 4.01, 18.413], [8.506, 5.644, 22.911], [4.55, 7.391, 23.297], [5.915, 7.393, 21.821], [7.905, 2.218, 19.52], [4.549, 0.392, 23.302], [4.177, 0.549, 19.452], [0.899, 7.09, 19.673], [3.647, 4.806, 15.564], [9.752, 2.143, 21.329], [1.063, 3.434, 16.524], [1.784, 5.641, 21.528], [5.913, 0.393, 21.824], [10.524, 7.498, 17.975], [9.484, 9.26, 18.194], [1.238, 10.713, 19.684], [6.09, 3.846, 19.758], [4.498, 9.147, 21.341], [9.727, 1.97, 18.575], [6.37, 7.371, 19.787], [1.054, 4.206, 19.609], [10.059, 5.608, 17.13], [7.028, 9.144, 21.528], [5.916, 3.892, 21.821], [7.232, 5.631, 19.142], [8.72, 7.021, 18.886], [7.03, 2.141, 21.534], [9.485, 2.473, 14.139], [0.671, 7.393, 21.81], [2.62, 5.782, 19.451], [9.803, 7.396, 23.279], [7.359, 0.391, 23.346], [8.505, 9.144, 22.913], [9.756, 5.645, 21.326], [2.58, 9.778, 16.126], [2.105, 3.893, 23.348], [9.801, 0.396, 23.29], [4.502, 2.14, 21.34], [7.777, 10.799, 19.944], [10.686, 0.321, 17.972], [6.115, 4.066, 14.878], [8.507, 2.142, 22.917], [0.667, 0.396, 21.814], [4.55, 3.888, 23.297], [4.534, 8.67, 13.666], [10.343, 3.846, 18.17], [7.03, 5.644, 21.527], [7.36, 3.896, 23.342], [2.108, 7.39, 23.342], [4.294, 2.126, 16.854], [9.8, 3.895, 23.282], [1.14, 8.123, 13.764], [4.502, 5.639, 21.341], [2.987, 9.472, 19.47], [1.784, 2.144, 21.532], [7.361, 7.395, 23.341], [1.069, 9.925, 14.584], [5.136, 1.574, 14.759], [6.909, 9.9, 10.142], [6.543, 1.896, 18.199], [9.65, 1.003, 16.155], [8.66, 4.184, 19.228], [2.88, 2.512, 14.834], [7.19, 1.292, 15.039], [3.707, 10.426, 14.546], [3.516, 6.496, 16.239], [5.672, 5.446, 11.998], [10.313, 7.672, 15.619], [4.067, 9.449, 17.458], [2.933, 3.411, 16.536], [6.698, 9.137, 17.78], [5.013, 2.736, 12.843], [4.936, 5.037, 13.628], [9.951, 5.975, 15.357], [6.953, 9.474, 11.886], [3.438, 7.535, 19.575], [3.156, 1.534, 11.358], [0.9, 1.698, 14.652], [1.559, 4.928, 12.604], [2.178, 6.246, 17.471], [1.726, 0.941, 16.77]]}, "run_times": ["melt and quench of 2 cells with the learned potential PET-MAD, 64 runs (168 atoms): 2,931 to 5,860 s each on 4 vCPUs (AMD EPYC).", "r²SCAN relaxation, 128 runs (168 atoms): 215 to 11,271 s each on 16 vCPUs (AMD EPYC, Intel Xeon).", "HSE06 single point, 4 runs (168 atoms): 455 to 694 s each on 16 vCPUs (AMD EPYC)."]}